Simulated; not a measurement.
{"material": "amorphous Al₂SiO₅", "defect": "N in place of O", "method": "These results are calculated by density functional theory, in the hybrid HSE06 unless a key names another functional. The film is modelled by 6 periodic cells, with no surface, which were chosen from 8 for a low energy, a wide gap and few dangling bonds. First the learned potential PET-MAD-S 1.6 quenched them from the melt at about 70 K/ps, with springs to keep hot anions from pairing. r²SCAN then aged each by keeping whichever of over 100 local disturbances lowered it, and r²SCAN+rVV10 relaxed it to zero stress. Plain r²SCAN then relaxed its atoms once more. Each site is a random O atom of a cell. The film only relaxes about the defect, and isn't melted or annealed with it, so an impurity that was there during growth may be bonded otherwise. Our plane-wave PAW DFT code relaxed each charge at fixed volume and spin, first in r²SCAN (500 eV) from distorted starts and from the neighbouring charges' structures, and then in HSE06 (450 eV) from the best of those, at the k-point (¼, ¼, ¼), with Γ too for the band edges. Spin–orbit coupling and zero-point motion are left out. Charged cells have Kumagai and Oba's correction, and vertical levels that of Gake et al., both in our own code, with the film's dielectric constants from perturbation theory in r²SCAN, at Γ in one to three of its cells.", "known_error": "In our tests, mostly on vacancies, H and main-group guests in oxides and nitrides, a site's thermodynamic level in HSE06 moved by 0.05 eV in VASP at the same structures (root mean square), by 0.2 in a cell four times as large, and by 0.2 with 60% more starts, which moved a mean of six sites by 0.1. Most hardly moved, and a few by 1 eV or more. Those starts moved HSE06's vertical levels by 0.4 eV, and formation energies in both HSE06 and r²SCAN by 0.2, apart from two sites in Si₃N₄. Where we compared them, HSE06's gaps of such cells lay from about 1.5 eV under measured ones (SiO₂ and AlN) to about 1 over (Nb₂O₅), so whether a level near an edge is in a real film's gap isn't settled.", "check_against_measurements": "In HSE06, eleven vertical levels in amorphous oxides were 0.9 eV from measured absorption, photoemission and detrapping energies (root mean square), which misses our bar of 0.6, though an absorption also has the attraction that these leave out. The error in a change was 1.2 eV, against 2.1 for predicting none. HSE06's thermodynamic levels in two silicate glasses failed against redox potentials in melts: under 80% of pairs were in order, and changes were worse than predicting none. A melt compensates each charge and these cells don't, and the errors follow the defect's charge, by about 1 eV for each unit.", "warnings": ["Some of these results are doubtful; see the notes after them."], "definitions": "A level is the Fermi level at which two relaxed charges are equal in energy, whatever barrier lies between them. A vertical level keeps the atoms of its first charge, and has no attraction between electron and hole. Each method's edges are its own highest filled and lowest empty levels of the same cell with nothing added. They can be tail states, and they and the film's own traps can lie on the miscoordinated atoms that a fast quench leaves. U is the level at which a charge gains an electron less that at which it loses one. It is given only at sites where every carrier is on or beside the defect, so its mean needn't be the difference of the mean levels. A carrier counts as spread if under about half of it lies in a sphere of 15 atoms' volume. So small a cell can't hold a shallow, hydrogen-like state. A state with no unpaired electron is spin-restricted. Each method has its own state of each charge, which is the lowest that it found, except that one with a spread carrier has to be 0.7 eV lower to count, and one with a carrier trapped elsewhere 0.5 eV. Charges that weren't tried can be lower, as the film itself can trap further carriers. A bond is any contact within 0.45 Å of the covalent radii's sum that no third atom bridges at over 80°. Formation energies have the Fermi level at the method's own valence edge, and exchange atoms with N₂ molecules and O₂ molecules. They leave out what the glass itself gained, where undoing the defect shows a gain. An atom's spin or share is that in its Voronoi cell.", "charges_tried": ["+1", "0", "−1"], "site": "2 of 6", "place_angstrom": [11.14, 8.75, 4.73], "bonds_of_the_O_that_was_there_in_r2scan": "Si at 1.57, Al at 1.73 Å", "the_host_cells_atoms_by_number_of_bonds_in_r2scan": {"Al": {"4": 16, "5": 11, "6": 1}, "O": {"2": 30, "3": 38, "4": 2}, "Si": {"4": 13, "5": 1}}, "structure_before_relaxing_made_from_the_r2scan_host": {"lattice_angstrom": [[11.079, -0.088, 0.298], [-0.092, 10.997, 0.283], [0.301, 0.283, 11.0]], "positions_angstrom": {"Al1": [8.32, 9.48, 2.45], "Al2": [10.05, 2.22, 4.57], "Al3": [3.9, 4.94, 5.6], "Al4": [10.62, 6.99, 7.63], "Al5": [1.14, 9.15, 8.44], "Al6": [11.02, 3.93, 8.86], "Al7": [6.73, 7.76, 1.26], "Al8": [3.5, 9.99, 9.4], "Al9": [7.45, 3.25, 11.13], "Al10": [9.58, 10.1, 8.43], "Al11": [2.56, 9.08, 6.22], "Al12": [9.04, 7.84, 9.87], "Al13": [9.25, 2.22, 7.67], "Al14": [9.83, 6.77, 1.88], "Al15": [8.51, 3.86, 2.86], "Al16": [9.54, 1.32, 1.43], "Al17": [9.08, 5.54, 4.96], "Al18": [2.67, 10.23, 3.21], "Al19": [0.98, 4.23, 3.86], "Al20": [1.66, 1.98, 1.41], "Al21": [7.14, 1.62, 5.82], "Al22": [6.53, 9.28, 9.59], "Al23": [8.64, 0.31, 10.36], "Al24": [6.57, 4.61, 5.22], "Al25": [4.54, 7.04, 9.1], "Al26": [0.09, 7.11, 4.33], "Al27": [6.05, 2.32, 2.96], "Al28": [8.04, 5.15, 8.1], "O29": [1.95, 9.27, 10.18], "O30": [0.46, 5.68, 8.0], "O31": [9.19, 2.15, 3.0], "O32": [6.58, 2.79, 4.61], "O33": [3.12, 4.11, 4.31], "O34": [7.68, 5.02, 3.88], "O35": [10.85, 0.31, 4.79], "O36": [7.87, 5.13, 6.3], "O37": [8.77, 2.04, 11.02], "O38": [8.8, 9.84, 4.04], "O39": [9.01, 0.75, 8.56], "O40": [4.33, 9.93, 3.52], "O41": [2.69, 5.3, 6.7], "O42": [7.09, 3.27, 1.89], "O43": [9.29, 3.86, 8.23], "O44": [2.78, 7.23, 0.8], "O45": [4.39, 2.6, 2.6], "O46": [6.68, 2.18, 7.42], "O47": [2.12, 1.47, 8.75], "O48": [9.19, 9.67, 6.52], "O49": [2.08, 0.93, 2.95], "O50": [10.76, 4.17, 10.54], "O51": [5.41, 6.93, 7.6], "O52": [6.47, 0.67, 2.85], "O53": [2.1, 10.29, 4.94], "O54": [2.97, 2.56, 10.99], "O55": [4.42, 0.45, 9.49], "O56": [5.19, 3.97, 6.36], "O57": [4.92, 6.14, 10.51], "O58": [1.19, 8.13, 6.9], "O59": [0.13, 1.49, 0.96], "O60": [1.9, 1.23, 6.1], "O61": [2.02, 9.55, 1.78], "O62": [4.74, 0.02, 0.97], "O63": [0.26, 10.78, 8.01], "O64": [2.81, 6.72, 8.91], "O65": [0.75, 2.51, 4.41], "O66": [9.88, 6.75, 10.98], "O67": [10.19, 6.49, 6.04], "O68": [4.82, 8.81, 9.49], "O69": [8.16, 4.76, 10.61], "O70": [8.91, 10.67, 1.36], "O71": [9.78, 6.63, 3.64], "O72": [10.52, 8.4, 8.78], "O73": [4.28, 3.05, 8.61], "O74": [5.27, 7.12, 1.75], "O75": [6.09, 2.35, 10.58], "O76": [10.08, 4.07, 4.4], "O77": [3.99, 8.23, 5.79], "O78": [9.46, 4.86, 1.74], "O79": [6.57, 9.38, 2.09], "O80": [3.86, 5.07, 1.9], "O81": [1.8, 3.55, 2.3], "O82": [0.22, 7.73, 1.23], "O83": [6.73, 8.28, 5.76], "O84": [7.4, 9.39, 8.09], "O85": [1.94, 4.03, 8.9], "O86": [8.38, 7.82, 1.85], "O87": [5.28, 6.05, 5.12], "O88": [7.28, 7.98, 10.51], "O89": [6.83, 10.92, 5.97], "O90": [6.76, 10.86, 10.44], "O91": [8.91, 6.65, 8.48], "O92": [9.09, 9.67, 10.1], "O93": [6.51, 4.49, 8.61], "O94": [1.26, 5.91, 4.01], "O95": [2.74, 9.84, 7.84], "O96": [8.93, 1.95, 5.95], "O97": [11.11, 2.34, 7.89], "Si98": [5.34, 7.43, 6.08], "Si99": [1.15, 1.21, 7.51], "Si100": [1.43, 0.9, 4.54], "Si101": [9.64, 5.13, 11.1], "Si102": [5.55, 0.85, 10.54], "Si103": [7.43, 9.55, 6.48], "Si104": [10.03, 9.82, 5.03], "Si105": [1.62, 8.35, 0.8], "Si106": [2.1, 5.53, 8.14], "Si107": [5.66, 3.39, 7.85], "Si108": [2.92, 2.74, 9.41], "Si109": [3.39, 3.83, 2.73], "Si110": [5.46, 10.49, 2.56], "Si111": [4.12, 6.33, 0.95], "N112": [11.14, 8.75, 4.73]}}, "gap_in_hse06_ev": 5.74, "gap_in_r2scan_ev": 4.62, "levels": [{"charges": "+1/0", "above_valence_edge_in_hse06_ev": 2.39, "below_conduction_edge_in_hse06_ev": 3.36, "above_valence_edge_in_r2scan_ev": 1.33}, {"charges": "0/−1", "above_valence_edge_in_hse06_ev": 2.37, "below_conduction_edge_in_hse06_ev": 3.38, "above_valence_edge_in_r2scan_ev": 1.57}, {"charges": "+1/−1", "above_valence_edge_in_hse06_ev": 2.38, "below_conduction_edge_in_hse06_ev": 3.37, "above_valence_edge_in_r2scan_ev": 1.45}], "vertical_levels": [{"from_charge": "0", "to_charge": "+1", "above_valence_edge_in_hse06_ev": -0.55, "below_conduction_edge_in_hse06_ev": 6.29, "notes_on_hse06": ["Here it lies within the valence band."]}, {"from_charge": "0", "to_charge": "−1", "above_valence_edge_in_hse06_ev": 4.33, "below_conduction_edge_in_hse06_ev": 1.42}, {"from_charge": "−1", "to_charge": "0", "above_valence_edge_in_hse06_ev": 0.76, "below_conduction_edge_in_hse06_ev": 4.99}], "u_by_charge_in_hse06_ev": {"0": -0.02}, "states_in_hse06": [{"charge": "+1", "unpaired_electrons": 0, "carriers": "on or beside the defect", "lowest_of_the_charges_tried_at_fermi_levels": "below 2.38 eV", "formation_energy_in_hse06_ev": 2.88, "formation_energy_in_r2scan_ev": 3.82, "correction_included_in_hse06_ev": 0.26, "bonds_of_the_added_N": "O at 1.46, Si at 1.70, Al at 1.85 Å", "new_bonds_between_anions": ["O53–N112 at 1.46 Å"], "unpaired_electrons_tried_in_either_method": [0, 2], "starts": {"HSE06": 1, "r²SCAN": 15}, "largest_force_ev_per_angstrom": 0.011, "relaxed_positions_of_atoms_that_moved_over_0.15_angstrom": {"Al2": [9.94, 2.48, 4.59], "Al11": [2.58, 8.78, 6.31], "Al15": [8.35, 3.95, 2.75], "Al18": [2.53, 10.13, 3.2], "Al19": [0.97, 4.38, 3.86], "O31": [9.12, 2.31, 3.02], "O35": [10.79, 0.47, 4.79], "O38": [8.95, 9.69, 4.06], "O40": [4.19, 9.98, 3.59], "O44": [2.92, 7.37, 0.77], "O46": [6.55, 2.06, 7.37], "O47": [2.19, 1.43, 8.62], "O49": [2.04, 0.85, 3.13], "O53": [1.75, 9.5, 4.78], "O58": [1.19, 7.97, 7.02], "O59": [0.05, 1.45, 1.13], "O60": [1.88, 1.01, 5.98], "O65": [0.68, 2.71, 4.52], "O70": [8.78, 10.73, 1.45], "O74": [5.36, 6.97, 1.8], "O76": [10.15, 4.25, 4.46], "O79": [6.51, 9.32, 2.25], "O80": [3.71, 5.07, 1.8], "O93": [6.59, 4.35, 8.61], "Si100": [1.25, 1.2, 4.51], "N112": [11.49, 8.93, 4.78]}}, {"charge": "0", "unpaired_electrons": 1, "carriers": "on or beside the defect", "formation_energy_in_hse06_ev": 5.26, "formation_energy_in_r2scan_ev": 5.15, "bonds_of_the_added_N": "Si at 1.68, Al at 1.83 Å", "atoms_with_most_spin": [{"atom": "N112", "spin": 0.81}], "unpaired_electrons_tried_in_either_method": [1], "starts": {"HSE06": 1, "r²SCAN": 12}, "largest_force_ev_per_angstrom": 0.045, "relaxed_positions_of_atoms_that_moved_over_0.15_angstrom": {"Al18": [2.51, 10.17, 3.19], "O40": [4.18, 9.85, 3.44], "O44": [2.91, 7.39, 0.79], "O52": [6.33, 0.61, 2.93], "O61": [1.92, 9.63, 1.68], "O74": [5.36, 6.95, 1.77], "O80": [3.68, 5.09, 1.81], "N112": [11.23, 8.8, 4.49]}}, {"charge": "−1", "unpaired_electrons": 0, "lowest_of_the_charges_tried_at_fermi_levels": "above 2.38 eV", "formation_energy_in_hse06_ev": 7.63, "formation_energy_in_r2scan_ev": 6.72, "correction_included_in_hse06_ev": 0.23, "bonds_of_the_added_N": "Si at 1.66, Al at 1.81, Al at 2.08 Å", "unpaired_electrons_tried_in_either_method": [0], "starts": {"HSE06": 1, "r²SCAN": 8}, "largest_force_ev_per_angstrom": 0.01, "relaxed_positions_of_atoms_that_moved_over_0.15_angstrom": {"Al1": [8.17, 9.48, 2.57], "Al18": [2.09, 9.94, 3.3], "Al19": [0.82, 4.2, 3.76], "Al26": [0.17, 7.16, 4.21], "Al27": [5.93, 2.21, 3.01], "O33": [3.32, 4.18, 4.22], "O40": [3.86, 9.61, 3.29], "O42": [7.1, 3.06, 1.96], "O44": [2.94, 7.48, 0.77], "O45": [4.38, 2.68, 2.44], "O48": [9.34, 9.58, 6.47], "O49": [1.93, 0.84, 2.98], "O52": [5.98, 0.5, 3.12], "O53": [2.2, 10.47, 5.12], "O60": [1.89, 1.39, 6.18], "O61": [1.75, 9.68, 1.6], "O70": [8.72, 10.67, 1.45], "O74": [5.37, 6.87, 1.76], "O79": [6.4, 9.29, 2.25], "O80": [3.54, 5.11, 1.7], "O82": [0.29, 7.54, 1.08], "O84": [7.59, 9.36, 8.08], "O89": [6.98, 10.9, 6.02], "Si103": [7.61, 9.52, 6.44], "Si104": [10.24, 9.77, 4.94], "Si110": [5.11, 10.31, 2.63], "N112": [11.53, 8.86, 4.4]}}], "notes_on_the_results": {"warnings": ["HSE06 often shares a hole between two O in silica, as at five of our six sites of Al there, where spin resonance finds it on one."]}}